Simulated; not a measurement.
{"formula": "ThRhBi", "space_group": "F-43m", "property": "band gap under pressure", "method": {"name": "r²SCAN+rVV10, from cells of slightly less and more volume with the shape and atoms relaxed, at 0 K", "program": "dft", "known_error": "In our tests of r²SCAN on nine mostly stiff crystals without moments, the gap's dE/d ln V was on average 1.0 eV from the measured one and its dE/dP 7 meV per GPa, though a soft crystal's error per GPa can be many times that."}, "notes": ["The slopes leave out spin–orbit coupling, which can change them."], "caution": "The crystal's structure or ground state is in some doubt; see the notes after the results.", "structure": {"cell": {"a": 6.764}, "sites": [["Th", "4a", 0, 0, 0], ["Rh", "4c", 0.25, 0.25, 0.25], ["Bi", "4b", 0.5, 0.5, 0.5]], "relaxed_in": "r²SCAN+rVV10", "starting_structure": "a calculated one from the Alexandria database"}, "values": {"gap_slope_with_pressure_meV_per_GPa": null, "gap_slope_with_log_volume_eV": null, "least_direct_gap_slope_with_log_volume_eV": -6.75, "hydrostatic_bulk_modulus_GPa": 116}, "ground_state": {"method": "r²SCAN+rVV10", "program": "dft", "energy_above_hull_meV_per_atom": 0, "band_gap_eV": 0.76, "band_gap_with_spin_orbit_eV": 0.7, "magnetic_order": "none"}, "notes_on_the_results": {"notes": ["With 2% less and more volume (steps of 0.02 in ln V), and the shape and atoms relaxed, the pressure changes by +2.42 and −2.21 GPa, which is a bulk modulus of 116 GPa.", "The r²SCAN+rVV10 gap changes by +37 meV when squeezed and by −133 meV when stretched. Those make no single slope, as the bottom of the conduction bands moves to another k-point when squeezed. The squeezed side alone gives a dE/d ln V of −1.83 eV and the stretched side −6.66, and neither counts as a result.", "The least direct gap changes by +137 meV when squeezed and by −133 meV when stretched, so its dE/d ln V is −6.75 eV and its dE/dP is 58.4 meV per GPa.", "The remaining notes are on the crystal's structure and ground state.", "Spin–orbit coupling narrows the gap in r²SCAN+rVV10 little, if at all. In our tests on such compounds of Pb, Bi or Po, that gap was typically 20 to 30% narrower than HSE06's, which may itself be too wide."]}, "run_times": {"this_property": ["r²SCAN+rVV10 relaxation in a fixed cell, 3 runs (3 atoms, 8×8×8 k-mesh, 1 step): 10 s each on 4 vCPUs (Intel Xeon), summing to 30 s.", "r²SCAN+rVV10 single point with band energies, 3 runs (3 atoms, 7×7×7 k-mesh): from 7 s (bands at 21 k-points) to 8 s (bands at 20 k-points) on 4 vCPUs (Intel Xeon), summing to 22 s.", "Together these used 3.5 vCPU-minutes."]}}